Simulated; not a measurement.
{"film": "amorphous In₂O₃", "defect": "one added H", "series": "Added H atoms in amorphous In₂O₃, from site to site", "method": "Plane-wave PAW DFT in our DFT code, at the one k-point (¼, ¼, ¼) and at the film's own fixed lattice. r²SCAN found the structures, with the middle of a smooth cutoff at 330 eV in the searches and then at 540 eV. HSE06, DD-PBE0 and HISS are single points at those structures, at 510 eV. DD-PBE0 has 1/ε∞ = 0.243 of exact exchange, by the film's calculated ε∞, and HISS is a double range-separated hybrid. An even number of electrons was relaxed without spin, and then tested for a lower magnetic state in r²SCAN, but in the hybrids only at saddles with a narrow gap. \"HSE06, relaxed\" is no single point, but has each structure converged again in HSE06. At each charge DFT relaxed starting structures about the site, and for a full shell that stayed there a learned potential proposed more. The lowest form at the site was taken, which needn't be the lowest in the cell. Where hops were searched, it then settled, step by step, into any lower minimum that it reaches with its electrons kept, either over less than 0.2 eV or, if that minimum is no hop away, by a way no higher than its lowest hop. Values are for the settled form unless they say otherwise. H was searched throughout one sphere, of radius 3.5 Å about an O, so its forms lie at different places. At +1 it's a hydroxyl. At −1 it was searched as H⁻ on metal, and separately as a hydroxyl beside two electrons that metals trap within 4.2 Å of the H, and a level takes the lower of those in each method unless it says otherwise. That second search mostly began by drawing two metals together as the O between them made way. It had no learned potential, hops or settling, so how fast its form arises is unknown, and charge 0 wasn't started from it. A formation energy has the Fermi level at the conduction edge, counts O from ½O₂ and H from ½H₂ at rest, and has Kumagai and Oba's correction for a charge's images. A level (q/q′) is the Fermi level at which those charges tie. Levels are counted from the same method's conduction edge in the perfect cell, with its atoms at rest, so a negative one is in the gap and a positive one in the band. That edge is at Γ, from a 2×2×2 mesh. Electrons that spread over more than a quarter of the atoms are the band's, and give no value. Atoms' shares and charges, lengths and harmonic wavenumbers are r²SCAN's. A free energy adds the ideal gas and three modes for each atom that comes or goes, and no other change in the film's vibrations or edges. To see whether the glass itself had relaxed, each full shell's form was undone, with any missing O put back in the best of up to 25 holes. A form one hop away wasn't, and may include such a gain. It's the end of one of the lowest few hops, and others may end lower. In, Ga and Zn count as bonded to O within 2.65, 2.35 and 2.5 Å, and to H within 2.45, 2.2 and 2.25. A bond to O is broken or made if it passes that by 0.15 Å on both sides. Coordinates are in Å from the O, the vacant site, the H or the middle of two H.", "film's_making": "The film is modelled by 7 cubic, periodic and stoichiometric cells of 180 atoms, with no surface and no hydrogen of their own. A learned potential cooled each from a melt, at 30 K/ps from 1,900 to 700 K, at no pressure. Most compositions were cooled more slowly, but those like this one then tend to crystallise. 5 more of this film's cells were dropped for beginning to crystallise. r²SCAN relaxed the cells to zero pressure, though a cube keeps a shear stress of about 1 GPa, and aged them: it put a vacancy (neutral, and +2) or a proton at each O, or a hydride beside each metal atom, relaxed, undid that and relaxed again, and kept any form that was over 0.04 eV lower with no O–O or metal–metal bond. A wider search can still find lower ones. A sputtered or ALD film isn't made so, and its structure may differ.", "known_errors": "At 34 sites r²SCAN's search was repeated with twice the effort and another seed. Of their 60 forms, 49 kept their energy within 0.05 eV. Seven came out lower, by up to 0.4 eV (about 30% of r²SCAN's gap), and four higher, by up to 0.75. Forms in five compositions were relaxed again in cells eight times as large, in r²SCAN at the lower cutoff and with no new search. Some bare vacancies then gave their electrons to the band, and fell by 0.4 to 1.5 eV (30% of r²SCAN's gap or more), so the small cell can hold forms that a film wouldn't. They were all three neutral ones whose filled level lay within 0.3 eV of the conduction edge, three of 13 from there to 0.7, and seven of nine at +1 within 0.6, but none of 13 deeper forms. With electrons kept at the defect, 39 levels moved by 0.05 eV (root mean square; 4% of that gap), and 81 formation energies by 0.06, but 20 others, in which more than five atoms move over 0.5 Å, by 0.18 (15%). At the same structures, 16 r²SCAN levels differed in VASP by 0.04 eV, and 40 formation energies by 0.07 (root mean squares; 3 and 5% of the gap). From each method's conduction edge, 29 levels lay on average 0.57 eV higher in r²SCAN than in the RPA with G₀W₀'s edge, and 0.40 higher in HSE06 (19 and 14% of G₀W₀'s gap). DD-PBE0's and HISS's differed from the RPA's by 2 and 5% of it (root mean squares), though their gaps are 17% wider. Those tests were made before the hydroxyl was searched at −1. With about twice the starts its energy stayed within 0.05 eV at 17 of 24 sites, fell at six, by up to 0.3 eV (about 25% of r²SCAN's gap), and rose at one, by 0.4. A site then also starts from the whole cell's other minima, which lowered about one in eight, by a median of 0.3 eV and up to 1.2. Others may be missed by as much. In cells eight times as large, 20 forms with two electrons trapped beside one H were relaxed again too. Five of the nine whose filled level lay over r²SCAN's conduction edge or within 0.3 eV of it gave them to the band, but none of 11 deeper ones. With their electrons kept, their levels moved by 0.05 eV (root mean square; 3% of r²SCAN's gap). With the hydroxyl, 13 r²SCAN levels differed in VASP by 0.02 eV (2% of the gap), and 11 lay on average 0.57 eV over the RPA's, HSE06's 0.36 over, DD-PBE0's 0.04 under and HISS's 0.06 over (19, 12, 1 and 2% of G₀W₀'s gap). The correction for images puts its whole charge at the H, which by a model of two point charges lowers its level by about 0.02 eV.", "lab_check": "We found no measured thermodynamic level or formation energy of this defect in an amorphous film, so those and their trends with composition are unchecked. r²SCAN and HSE06 make H a shallow donor in crystalline ZnO, In₂O₃ and β-Ga₂O₃, as H or muonium is observed to be, while DD-PBE0 and HISS put its (+1/−1) level 0.3 eV under β-Ga₂O₃'s conduction edge. In dense amorphous InGaZnO₄ each method makes the lowest H⁺ stabler than the lowest H⁻ up to the conduction edge, in all eight cells, and in HSE06 no neutral atom was stable at any of 58 sites, as measured carriers and muons imply. A hydroxyl beside two trapped electrons, which was searched after that check, is stabler than the cell's lowest H⁺ at the edge in one of them in DD-PBE0 and HISS, and in none in r²SCAN or HSE06. With no bar set, H⁻'s filled level there (at the 50 or so sites where it stood out from the valence band) was on average 27% shallower in HSE06 than a measured state that grows with H but may be OH's, and 3 to 6% deeper in HISS and DD-PBE0. Five of hydrogen's harmonic wavenumbers in crystalline ZnO and In₂O₃ were 5.3% from measured ones in r²SCAN (root mean square, with the stretches' anharmonicity taken out), which just misses our bar of 5%. HSE06's gap of amorphous InGaZnO₄ is 21% under measured ones, and DD-PBE0's and HISS's are 8 to 9% over.", "cell": {"atoms": "In72 O108", "side_Å": 13.45, "film's_density_g/cm³": 6.77}, "site": "cell 6, site 127, an O that was chosen at random, apart from its cell's others", "cell's_gap_eV": {"r²SCAN": 0.92, "HSE06": 1.88, "DD-PBE0": 2.5, "HISS": 2.83, "HSE06, relaxed": 1.95}, "calculated_static_permittivity_in_the_correction": 15.9, "charges": [{"charge": "+1", "starting_structures": "58, of which 10 went to another place or bonding", "hydrogen_is": "a hydroxyl", "hydrogen": [{"nearest_O_Å": 0.97, "next_O_Å": 2.36, "between_those_O_Å": 3.19, "nearest_O's_metals": "In at 2.09 Å (6 O), In at 2.22 Å (6 O)", "Bader_charge_e": 0.59}], "from_the_chosen_site_Å": 2.76, "film's_change": {"furthest_move": "In by 3.27 Å", "move_over_0.5_Å": "3 In and 10 O", "bonds_broken": "9 In–O", "bonds_made": "10 In–O"}, "atoms_within_3.5_Å_xyz": "H 0.00 0.00 0.00; O 0.69 -0.59 0.34; O -1.43 0.39 -1.84; In 0.14 -2.53 -0.20; In 1.91 -0.01 2.10; In 0.36 0.15 -3.00; O 1.67 1.40 -2.10; O -1.99 -2.27 -0.48; O -0.04 -1.88 -2.55; O -1.69 0.84 2.83; O 3.25 0.92 0.71", "H's_wavenumbers_cm⁻¹": [3678, 965, 468], "formation_energy_eV": {"r²SCAN": -2.09, "HSE06": -1.91, "DD-PBE0": -1.64, "HISS": -1.54, "HSE06, relaxed": -1.87}, "of_which_the_images'_correction_in_r²SCAN_eV": 0.08}, {"charge": "0", "searched_without": "any start from the hydroxyl beside trapped electrons, which with one electron may be a form too, and the lowest", "starting_structures": "2, of which 2 gave electrons to the conduction band", "no_form": "r²SCAN found none here, and the hybrids weren't tried."}, {"charge": "−1", "searched_as": "H⁻ on metal", "starting_structures": "45, of which 4 went to another place or bonding and 9 gave electrons to the conduction band", "hydrogen_is": "H on metal", "hydrogen": [{"nearest_O_Å": 2.572, "its_metals": "In at 1.90 Å (4 O), In at 2.04 Å (5 O)", "Bader_charge_e": -0.47}], "from_the_chosen_site_Å": 6.69, "film's_change": {"furthest_move": "O by 1.00 Å", "move_over_0.5_Å": "3 O", "bonds_broken": "3 In–O", "bonds_made": "1 In–O"}, "atoms_within_3.5_Å_xyz": "H 0.00 0.00 0.00; In -0.77 -0.09 1.74; In 0.93 0.62 -1.71; O -0.80 -0.19 -2.44; O -0.25 -2.17 1.48; O 2.46 0.94 -0.23; O -1.78 1.78 1.16; In -1.80 -1.67 -1.31; O 0.86 0.95 2.60; O 0.43 2.79 -0.90; In 1.60 2.31 1.11; O -0.07 -2.67 -1.43; O -2.92 -0.99 0.41; In 1.13 -3.10 0.15", "H's_wavenumbers_cm⁻¹": [1387, 700, 654], "highest_filled_Kohn–Sham_level_with_over_8%_on_H,_where_near_or_over_the_valence_edge_eV": {"r²SCAN": -0.79, "HSE06": -1.52, "DD-PBE0": -2.14, "HISS": -2.3, "HSE06, relaxed": -1.54}, "formation_energy_eV": {"r²SCAN": 1.75, "HSE06": 1.67, "DD-PBE0": 1.39, "HISS": 1.28, "HSE06, relaxed": 1.62}, "of_which_the_images'_correction_in_r²SCAN_eV": 0.08, "to_add_for_a_free_energy_eV": {"for its H, against 0.05 bar of H₂": {"100 °C": 0.28}}}, {"charge": "−1", "searched_as": "a hydroxyl beside two trapped electrons", "starting_structures": "91, of which 75 gave electrons to the conduction band and 4 went to another place or bonding, but the structure given came from a search of the whole cell, whose runs are in that one's record", "hydrogen_is": "a hydroxyl", "hydrogen": [{"nearest_O_Å": 0.968, "next_O_Å": 2.2, "between_those_O_Å": 2.89, "nearest_O's_metals": "In at 2.08 Å (4 O), In at 2.31 Å (5 O)", "Bader_charge_e": 0.6}], "trapped_electrons": {"of_the_highest_filled_level": "In with 3 O has 18% (and gains 0.61 e), In with 4 O has 15% (and gains 0.50 e)", "closest_of_those_metals": "In–In at 2.77 Å, against 3.34 in the perfect film"}, "from_the_chosen_site_Å": 2.94, "film's_change": {"furthest_move": "O by 1.69 Å", "move_over_0.5_Å": "3 O and 1 In", "bonds_broken": "4 In–O", "bonds_made": "2 In–O"}, "atoms_within_3.5_Å_xyz": "H 0.00 0.00 0.00; O 0.14 0.90 -0.34; O -1.40 -1.50 -0.78; In 0.37 1.17 -2.39; In 2.13 1.83 0.38; O 0.58 -0.40 2.76; In -2.60 0.05 -1.31; O 2.93 -0.02 0.74; In 0.10 -2.64 -1.77; O 0.49 -0.80 -3.12; O 0.83 2.59 1.80; O 2.05 -2.41 -0.83; O 2.08 2.18 -1.77", "H's_wavenumbers_cm⁻¹": [3702, 742, 641], "trapped_electrons'_Kohn–Sham_level_eV": {"r²SCAN": -0.39, "HSE06": -0.94, "DD-PBE0": -1.54, "HISS": -1.5, "HSE06, relaxed": -0.91}, "formation_energy_eV": {"r²SCAN": 0.84, "HSE06": 0.76, "DD-PBE0": 0.47, "HISS": 0.63, "HSE06, relaxed": 0.73}, "of_which_the_images'_correction_in_r²SCAN_eV": 0.04}], "level_(+1/−1)_from_the_conduction_edge_eV": {"r²SCAN": 1.47, "HSE06": 1.33, "DD-PBE0": 1.05, "HISS": 1.09, "HSE06, relaxed": 1.3}, "that_level_with_each_form_at_−1_eV": {"searched as H⁻ on metal": {"r²SCAN": 1.92, "HSE06": 1.79, "DD-PBE0": 1.51, "HISS": 1.41, "HSE06, relaxed": 1.75}, "searched as a hydroxyl beside two trapped electrons": {"r²SCAN": 1.47, "HSE06": 1.33, "DD-PBE0": 1.05, "HISS": 1.09, "HSE06, relaxed": 1.3}}, "stable_charge_at_the_conduction_edge,_before_any_hop": {"r²SCAN": "+1", "HSE06": "+1", "DD-PBE0": "+1", "HISS": "+1", "HSE06, relaxed": "+1"}, "those_methods_agree_on_it": true, "notes": ["At charge +1, it settled further once its search was pooled with another in this cell.", "At charge +1, the film doesn't go back once the defect is undone, but in r²SCAN stays 0.18 eV over where it began.", "In the first form at −1, it settled outside the places or the bonding that were searched, and the values are for where it went."], "note_on_the_runs": "A run of rough relaxations has up to four, with the time of all and the steps of the longest.", "run_times": ["rough r²SCAN relaxations of a search, in our DFT code, 32 runs (180 to 181 atoms): 38 to 750 s each on 8 vCPUs (AMD EPYC).", "relaxations with a learned potential, and not DFT, 2 runs (181 atoms): 7 to 9 s each on one shared H100.", "rough r²SCAN relaxations of a search, in our DFT code, 29 runs (180 to 181 atoms): 98 to 4,310 s each on 4 vCPUs (AMD EPYC, AMD EPYC 9755, Intel Xeon).", "r²SCAN relaxation and single point, in our DFT code, 5 runs (180 to 181 atoms): 330 to 800 s each on 8 vCPUs (AMD EPYC, Intel Xeon).", "single points in HSE06, DD-PBE0, HISS, with the search for lower states, in our DFT code, 2 runs (181 atoms): 41 to 49 s each on one H100.", "HSE06 relaxation and single point, in our DFT code, 2 runs (181 atoms): 23 to 29 s each on one H100.", "r²SCAN force constants by finite differences, in our DFT code, 3 runs (181 atoms): 329 to 677 s each on 8 vCPUs (AMD EPYC, Intel Xeon).", "single points in HSE06, DD-PBE0, HISS, with the search for lower states, in our DFT code, 2 runs (180 to 181 atoms): 45 to 48 s each on one H200.", "HSE06 relaxation and single point, in our DFT code, 2 runs (180 to 181 atoms): 21 to 28 s each on one H200.", "the molecule H₂ in each method, in our DFT code (2 atoms): 69 s on one H200.", "r²SCAN relaxation and single point, in our DFT code (180 atoms): 14 s on one H200.", "single points in r²SCAN, HSE06, DD-PBE0, HISS, with the search for lower states, in our DFT code (180 atoms): 143 s on one H200.", "single points in HSE06, with the search for lower states, in our DFT code (180 atoms): 47 s on one H200."]}